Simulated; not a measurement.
{"formula": "SrPdAl4", "space_group": "Cmcm", "property": "Bader charges", "method": {"name": "r²SCAN, with Bader's analysis of the density", "program": "our DFT code", "known_error": "In our tests on over 100 crystals, our DFT code's and VASP's mean charges of an element differed by 0.01 e in the median, and by about 0.3 e at most, in perchlorates, where our DFT code's match a calculation with all the electrons."}, "notes": ["Sites are numbered by element in the order of the structure's list, and are given only where an element's atoms differ by 0.05 e or more.", "A Bader charge is not an oxidation state: in a salt it's usually smaller, and in an alloy it also counts how the atoms share the space.", "Our own script averages the atoms' charges, and gives any maximum of the density on a bond between two like atoms of a non-metal or metalloid to those atoms.", "Electrons between the atoms, as in an electride, count as an atom's unless the density has a maximum there."], "structure": {"cell": {"a": 4.279, "b": 16.192, "c": 6.858}, "sites": [["Sr", "4c", 0, 0.3812, 0.25], ["Pd", "4c", 0, 0.724, 0.25], ["Al", "4a", 0, 0, 0], ["Al", "4c", 0, 0.574, 0.25], ["Al", "8f", 0, 0.1868, 0.0561]], "relaxed_in": "r²SCAN", "starting_structure": "a calculated one from the Alexandria database"}, "values": {"mean_charges_e": {"Sr": 1.24, "Pd": -3.38, "Al": 0.54}, "charges_of_unlike_sites_e": {"Al1": -0.39, "Al2": 0.39, "Al3": 1.07}, "mean_basin_volumes_Å3": {"Sr": 18.0, "Pd": 32.8, "Al": 17.0}}, "ground_state": {"method": "r²SCAN", "program": "our DFT code", "energy_above_hull_meV_per_atom": 67, "magnetic_order": "none"}, "run_times": {"this_property": ["Our DFT code, r²SCAN single point with Bader charges (12 atoms, 360 k-points): 58 s on 4 vCPUs (Intel Xeon)."]}}